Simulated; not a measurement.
{"formula": "Li2BaI4", "space_group": "I-42d", "property": "Bader charges", "method": {"name": "r²SCAN+rVV10, with Bader's analysis of the density", "program": "our DFT code", "known_error": "In our tests on over 100 crystals, our DFT code's and VASP's mean charges of an element differed by 0.01 e in the median, and by about 0.3 e at most, in perchlorates, where our DFT code's match a calculation with all the electrons."}, "notes": ["A Bader charge is not an oxidation state: in a salt it's usually smaller, and in an alloy it also counts how the atoms share the space.", "Our own script averages the atoms' charges, and gives any maximum of the density on a bond between two like atoms of a non-metal or metalloid to those atoms.", "The values leave out spin–orbit coupling.", "The remaining notes are on the crystal's structure and ground state.", "The gap of a halide in r²SCAN+rVV10 is typically 25 to 35% too narrow, by our tests.", "With spin–orbit coupling a gap in r²SCAN+rVV10 is usually too narrow, so it needn't be nearer the real one than the gap without."], "values": {"mean_charges_e": {"Li": 0.9, "Ba": 1.52, "I": -0.83}, "mean_basin_volumes_Å3": {"Li": 4.3, "Ba": 28.6, "I": 55.4}}, "structure": {"cell": {"a": 10.834, "c": 8.946}, "sites": [["Li", "8d", 0.4364, 0.25, 0.125], ["Ba", "4a", 0, 0, 0], ["I", "16e", 0.0329, 0.6939, 0.9096]], "relaxed_in": "r²SCAN+rVV10", "starting_structure": "a calculated one from the Alexandria database"}, "ground_state": {"method": "r²SCAN+rVV10", "program": "our DFT code", "energy_above_hull_meV_per_atom": 39, "magnetic_order": "none"}, "run_times": {"this_property": ["Our DFT code, r²SCAN+rVV10 single point with Bader charges (14 atoms, 96 k-points): 90 s on 4 vCPUs (Intel Xeon)."]}}